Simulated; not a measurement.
{"formula": "Mg3Au", "space_group": "P-3c1", "property": "Raman spectrum", "method": {"name": "harmonic modes at Γ, from force constants by perturbation theory in r²SCAN", "program": "The DFT code, with our own scripts for the modes and their symmetries", "known_error": "In our tests on 8 metals, half of 23 measured Raman lines were met within 2.1%, but three were 13 to 15% off."}, "notes": ["The lines' areas aren't calculated.", "The k-points can move a metal's low modes far: in our tests a denser mesh raised one by half in one metal, and made a large imaginary one real in another.", "Wavevectors q are in the reciprocal axes of the conventional cell.", "The values leave out spin–orbit coupling."], "caution": "Some of these results are doubtful; see the notes after them.", "structure": {"cell": {"a": 8.058, "c": 8.49}, "sites": [["Mg", "2a", 0, 0, 0.25], ["Mg", "4d", "1/3", "2/3", 0.1848], ["Mg", "12g", 0.0536, 0.3662, 0.4216], ["Au", "6f", 0.661, 0, 0.25]], "relaxed_in": "r²SCAN", "starting_structure": "a measured one from the Crystallography Open Database"}, "values": {"lines_allowed_by_symmetry": 17, "strongest_line_cm-1": null, "strongest_line_percent_of_area": null, "strongest_line_efficiency_1e-9_per_cm_per_sr": null, "total_efficiency_1e-9_per_cm_per_sr": null, "lines": [{"frequency_cm-1": 59, "symmetry": "Eg", "kinetic_energy_and_motion": "Au 94%"}, {"frequency_cm-1": 65, "symmetry": "Eg", "kinetic_energy_and_motion": "Au 92%"}, {"frequency_cm-1": 76, "symmetry": "Eg", "kinetic_energy_and_motion": "Au 97%"}, {"frequency_cm-1": 79, "symmetry": "A1g", "kinetic_energy_and_motion": "Au 90%"}, {"frequency_cm-1": 119, "symmetry": "A1g", "kinetic_energy_and_motion": "Mg 90%"}, {"frequency_cm-1": 135, "symmetry": "Eg", "kinetic_energy_and_motion": "Mg 99%"}, {"frequency_cm-1": 155, "symmetry": "Eg", "kinetic_energy_and_motion": "Mg 96%"}, {"frequency_cm-1": 179, "symmetry": "A1g", "kinetic_energy_and_motion": "Mg 100%"}, {"frequency_cm-1": 199, "symmetry": "Eg", "kinetic_energy_and_motion": "Mg 99%"}, {"frequency_cm-1": 229, "symmetry": "Eg", "kinetic_energy_and_motion": "Mg 96%"}, {"frequency_cm-1": 244, "symmetry": "Eg", "kinetic_energy_and_motion": "Mg 99%"}, {"frequency_cm-1": 248, "symmetry": "A1g", "kinetic_energy_and_motion": "Mg 100%"}, {"frequency_cm-1": 250, "symmetry": "Eg", "kinetic_energy_and_motion": "Mg 97%"}, {"frequency_cm-1": 279, "symmetry": "Eg", "kinetic_energy_and_motion": "Mg 99%"}, {"frequency_cm-1": 291, "symmetry": "A1g", "kinetic_energy_and_motion": "Mg 100%"}, {"frequency_cm-1": 293, "symmetry": "Eg", "kinetic_energy_and_motion": "Mg 99%"}, {"frequency_cm-1": 318, "symmetry": "Eg", "kinetic_energy_and_motion": "Mg 100%"}], "optical_modes_by_where_symmetry_allows_them": {"Raman": "5A1g + 12Eg", "infrared": "6A2u + 11Eu", "neither Raman nor infrared": "5A1u + 7A2g"}}, "ground_state": {"method": "r²SCAN", "program": "dft", "energy_above_hull_meV_per_atom": 0, "magnetic_order": "none"}, "notes_on_the_results": {"notes": ["In r²SCAN the crystal has no gap, so any laser would be in resonance.", "The lowest frequency is too near zero to tell whether the crystal would distort, since for such a vibration a real one under 27 cm⁻¹ can't be told from an imaginary one.", "An imaginary mode, A2u at 7i cm⁻¹, isn't Raman-active, and so isn't among the lines.", "Its harmonic spectrum, by frozen waves, leaves it unsettled whether any mode is imaginary. The lowest came out at 13i cm⁻¹ at q = (0, 0, 1/3)."]}, "run_times": {"this_property": ["r²SCAN DFPT Γ-point phonons with their ground state (24 atoms, 180 k-points): 85 min on 16 vCPUs (Intel Xeon)."]}}